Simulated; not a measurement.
{"formula": "Sr2AgAu3In4", "space_group": "P-4m2", "property": "relaxed structure and formation energy", "method": {"name": "r²SCAN", "program": "our DFT code", "known_error": "On alloys and other crystals with few anions or none in our tests, it missed measured formation enthalpies by 0.05 eV per atom and volumes by 1.5% on average. Its competing phases and elements may have used any of our builds. Put on one zero, their energies agreed within 0.13 meV per atom in nine of ten, but about one magnetic run in fifty ended in another state."}, "notes": ["A learned potential took the relaxation's first steps, and DFT finished it. No distortion of lower symmetry was looked for, except any that an order of spins or orbitals brings, so the crystal may be unstable against one.", "The values with spin–orbit coupling rest on a further run, with no atom moved. All the others leave it out. In our tests on six compounds, our DFT code and VASP differed by 0.01 eV per atom on average in the coupling's effect on the formation energy.", "The hull is built from a list of measured and predicted phases of these elements, in the same method. Most of those were relaxed by a learned potential and then loosely by DFT, which in a few left the potential's cell as it was.", "In our tests the cohesive energies of 22 transition metals missed by 0.4 eV per atom on average, and a compound carries its elements' errors in proportion.", "The states at the Fermi level are averaged over about 0.1 eV.", "A label such as Au1 counts that element's sites, in the structure's order.", "The formation energy is relative to fcc Sr (ferromagnetic in r²SCAN, unlike the real metal; the moments lower that metal by about 8 meV per Sr atom), fcc Ag, fcc Au and tetragonal In.", "Our list of phases has no other structure of this formula, so none was compared."], "values": {"formation_energy_eV_per_atom": -0.557, "energy_above_hull_meV_per_atom": 26, "cohesive_energy_eV_per_atom": 3.19, "band_gap_eV": 0.0, "states_at_fermi_level_per_eV_per_atom": 0.44, "unenhanced_sommerfeld_coefficient_mJ_per_K2_per_mol_of_atoms": 1.04, "density_g_per_cm3": 8.87, "volume_Å3_per_atom": 24.97, "magnetic_order": "none", "formation_energy_with_spin_orbit_eV_per_atom": -0.568, "band_gap_with_spin_orbit_eV": 0.0, "states_at_fermi_level_with_spin_orbit_per_eV_per_atom": 0.45, "dimensions_of_bonding": 3, "is_polar": false, "nearest_neighbours_Å": {"Au–In": 2.71, "Ag–In": 2.76, "Sr–Au": 3.55}, "neighbours": {"Sr": "6 Au (4 at 3.55 and 2 at 3.68 Å), 8 In (4 at 3.57 and 4 at 3.72 Å) and 2 Ag at 3.68 Å", "Ag": "4 In at 2.76 Å, 4 Au at 3.29 Å and 4 Sr at 3.68 Å [distorted cuboctahedron]", "Au1": "4 In at 2.76 Å, 4 Ag at 3.29 Å and 4 Sr at 3.68 Å [distorted cuboctahedron]", "Au2": "5 In (1 at 2.71 and 4 at 2.81 Å) and 4 Sr at 3.55 Å", "In1 and In2": "4 Au at 2.81 Å, 4 In at 3.29 Å and 4 Sr at 3.72 Å [distorted cuboctahedron]", "In3": "3 Au (1 at 2.71 and 2 at 2.76 Å), 2 Ag at 2.76 Å and 4 Sr at 3.57 Å"}, "lowest_mixture_of_other_formulas": [{"formula": "Sr2Au3In4", "space_group": "P-62m", "share_of_atoms": 0.9, "formation_energy_eV_per_atom": -0.649, "structure_is_from": "the Materials Project"}, {"formula": "Ag", "share_of_atoms": 0.1}], "energy_above_that_mixture_meV_per_atom": 26}, "structure": {"cell": {"a": 4.656, "c": 11.516}, "sites": [["Sr", "2g", 0, 0.5, 0.2476], ["Ag", "1a", 0, 0, 0], ["Au", "1b", 0.5, 0.5, 0], ["Au", "2g", 0, 0.5, 0.6364], ["In", "1c", 0.5, 0.5, 0.5], ["In", "1d", 0, 0, 0.5], ["In", "2g", 0, 0.5, 0.8717]], "relaxed_in": "r²SCAN", "before_relaxation": {"source": "a calculated one from the Alexandria database", "space_group": "P-4m2", "cell": {"a": 4.704, "c": 11.636}, "sites": [["Sr", "2g", 0, 0.5, 0.2476], ["Ag", "1a", 0, 0, 0], ["Au", "1b", 0.5, 0.5, 0], ["Au", "2g", 0, 0.5, 0.6377], ["In", "1c", 0.5, 0.5, 0.5], ["In", "1d", 0, 0, 0.5], ["In", "2g", 0, 0.5, 0.8718]]}}, "notes_on_the_results": {"notes": ["No lower state came from starting with parallel spins."]}, "run_times": {"relaxation_and_ground_state": ["The learned potential PET-MAD, first guess at the structure, which DFT may not use (10 atoms): 11 s on 4 vCPUs (Intel Xeon).", "Our DFT code, r²SCAN single point, 5 runs (10 atoms): from 14 s (128 k-points, light settings) to 29 s (384 k-points) on 4 vCPUs (AMD EPYC), summing to 1.8 min.", "Our DFT code, r²SCAN relaxation (10 atoms, 144 k-points, 4 steps): 34 s on 4 vCPUs (AMD EPYC).", "Our DFT code, r²SCAN relaxation (10 atoms, 384 k-points, 7 steps): 23 s on 16 vCPUs (AMD EPYC).", "Our DFT code, r²SCAN single point with band energies (10 atoms, 196 k-points, bands at 101 k-points): 12 s on 16 vCPUs (AMD EPYC).", "Our DFT code, r²SCAN single point with density of states (10 atoms, 147 k-points, 1,176-point k-mesh for the density of states): 16 s on 16 vCPUs (AMD EPYC).", "Our DFT code, r²SCAN+SOC single point with density of states (10 atoms, 147 k-points, 1,176-point k-mesh for the density of states): 38 s on 16 vCPUs (AMD EPYC).", "Together these used 34 vCPU-minutes."]}}